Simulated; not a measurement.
{"subject": "Segregation of Ta in place of Si to the Σ11 (113)[1-10] symmetric tilt boundary of NiSi2 (fluorite)", "series": ["Guests in place of Si at the Σ11 (113)[1-10] symmetric tilt boundary of NiSi2 (fluorite), in which the guest changes", "Ta in place of Si at the grain boundaries of NiSi2 (fluorite), in which the boundary changes"], "method": "Plane-wave PAW r²SCAN, at a cutoff of 480 eV, with no spin–orbit coupling, zero-point energy or entropy. The periodic cell has 126 sites and one guest for every 0.72 nm² of the boundary, 8.5 Å from its images. Its size is fixed, and its second boundary, whose atoms are held, is 11.7 Å away. The learned potential PET-MAD proposed forms at the boundary from 41 starts. r²SCAN relaxed 4 of those forms, mostly the likeliest to be lowest. The perfect crystal, in a cell of 96 sites, was searched likewise. Throughout, the perfect crystal included, the guest replaces one Si atom. It may prefer another sort of site, which isn't compared here. A guest beside a vacancy wasn't tried, and a large one may lie lower there. Relaxations ran to 0.015 eV/Å, looser than the program's default, on 5 k-points with a Gaussian smearing of 0.25 eV. Each energy is a single point on 35 k-points, at a smearing of 0.15 eV, with a search for lower electronic states, extrapolated to no smearing. In those the program solves a few k-points and interpolates to the rest, which isn't its default, and the search's trials take a coarser mesh. The other cells' meshes are about as dense. The other methods are such single points on r²SCAN's lowest structures, scaled to their own volume of NiSi2: PBEsol (360 eV, lengths × 1.0007) and RPBE (360 eV, lengths × 1.0174). Neighbours are an element's atoms up to 1.25 times as far as its nearest. A segregation energy is a form's energy less that of the guest's lowest form in the perfect crystal, so a negative one means that the boundary binds it. Whether the guest would dissolve or precipitate isn't tested.", "known_errors": "In our tests on 6 cases in conducting compounds, twice the area moved the lowest segregation energy by 0.03 eV on average (3% of the mean size, and at most 0.05 eV), and the change in the work of separation by 0.02 eV on average (2% of the mean size, and at most 0.03 eV). Harder searches on other potentials found a form over 0.05 eV lower, in the bulk or at the boundary, in 1 of 20 random cases, and on the faces in 1 of 20. The wider cells were of NiAl, RuAl and TiN, the searches were in those, ZrN and TaN, and neither had a silicide or an antisite. ", "lab_check": "Too few measurements could be compared to pass or fail our segregation energies in conducting compounds. Against the only one, a loosely measured free energy in NiAl, r²SCAN bound the guest too strongly, by 438% of the measured size.", "clean_boundary": {"method": "r²SCAN", "crystal": "fluorite", "sigma": 11, "disorientation_deg": 50.48, "energy_J_m2": 0.734, "excess_volume_A": 0.31, "work_of_separation_J_m2": 2.15, "roomiest_hole_radius_A": 2.31, "roomiest_hole_radius_in_the_bulk_A": 2.33, "repeat_in_coincidence_cells": 1, "found_by": "A search of 2,707 trials on interatomic potentials, ranked by the learned PET-MAD, varied the grains' slide, the boundary's number of atoms and its repeat, at the crystal's composition. r²SCAN relaxed the lowest candidates, and this is the lowest of those that ended soundly, or the simplest that ties with it."}, "in_the_perfect_crystal": [{"form": "off its site, with one Si site left empty 2.4 Å away", "r²SCAN": {"site_without_the_guest": {"neighbours": "4 Ni at a mean 2.33 Å and 6 Si at a mean 2.69 Å", "Voronoi_volume_A3": 14.0}, "guest_off_that_site_A": 2.39, "guest_to_neighbours_A": {"Si": [2.45, 2.49, 2.49, 2.49, 2.49, 2.49, 2.49], "Ni": [2.78, 2.78, 2.78, 2.85, 2.85, 2.86]}, "guest_Voronoi_volume_A3": 12.8, "largest_move_of_the_host_A": 0.19, "guest_Bader_charge_e": 0.9}}], "at_the_boundary": [{"form": "in place of Si, on the plane", "such_places_per_nm2": 4.16, "r²SCAN": {"site_without_the_guest": {"neighbours": "3 Ni at a mean 2.38 Å and 4 Si at a mean 2.54 Å", "Voronoi_volume_A3": 14.8}, "guest_off_that_site_A": 0.41, "guest_to_neighbours_A": {"Si": [2.47, 2.67, 2.75, 2.75, 2.85, 2.86], "Ni": [2.52, 2.63, 2.63, 2.88, 2.88]}, "guest_Voronoi_volume_A3": 15.3, "largest_move_of_the_host_A": 0.31, "guest_Bader_charge_e": 1.31, "segregation_energy_eV": -1.58}}, {"form": "in place of Si, 0.7 Å from the plane (the roomiest site)", "such_places_per_nm2": 4.16, "r²SCAN": {"site_without_the_guest": {"neighbours": "3 Ni at a mean 2.36 Å and 4 Si at a mean 2.48 Å", "Voronoi_volume_A3": 15.3}, "guest_off_that_site_A": 1.35, "guest_to_neighbours_A": {"Si": [2.49, 2.56, 2.66, 2.68, 2.7, 2.78, 3.09], "Ni": [2.71, 2.72, 2.88, 2.94, 2.95, 3.29]}, "guest_Voronoi_volume_A3": 15.5, "largest_move_of_the_host_A": 0.74, "guest_Bader_charge_e": 1.14, "segregation_energy_eV": -0.09}}, {"form": "off its site, 0.7 Å from the plane, with one Si site left empty 2.5 Å away", "such_places_per_nm2": 8.31, "r²SCAN": {"site_without_the_guest": {"neighbours": "4 Ni at a mean 2.37 Å and 6 Si at a mean 2.77 Å", "Voronoi_volume_A3": 14.8}, "guest_off_that_site_A": 2.48, "guest_to_neighbours_A": {"Si": [2.52, 2.57, 2.58, 2.64, 2.68, 2.75, 2.97], "Ni": [2.75, 2.78, 2.81, 2.85, 2.9]}, "guest_Voronoi_volume_A3": 15.4, "largest_move_of_the_host_A": 1.31, "guest_Bader_charge_e": 1.15, "segregation_energy_eV": 0.05}}, {"form": "off its site, 2.4 Å from the plane, with one Si site (the tightest) left empty 2.2 Å away", "such_places_per_nm2": 8.31, "r²SCAN": {"site_without_the_guest": {"neighbours": "4 Ni at a mean 2.35 Å and 6 Si at a mean 2.70 Å", "Voronoi_volume_A3": 14.1}, "guest_off_that_site_A": 2.25, "guest_to_neighbours_A": {"Si": [2.48, 2.54, 2.54, 2.55, 2.61, 2.69, 2.73], "Ni": [2.62, 2.73, 2.74, 2.79, 2.83, 2.94]}, "guest_Voronoi_volume_A3": 13.7, "largest_move_of_the_host_A": 1.13, "guest_Bader_charge_e": 1.14, "segregation_energy_eV": 0.23}}], "lowest_form": {"segregation_energy_eV": {"r²SCAN": -1.58, "PBEsol": -1.53, "RPBE": -1.32}, "agreement": "The methods agree on the sign. In r²SCAN, PBEsol and RPBE the boundary binds the guest. They span 0.26 eV, or 16% of the largest."}, "cohesion": {"method": "The cell is parted at the weakest cut that was found for the clean boundary (others may be as weak) by 13 Å of vacuum, with a dipole correction, and relaxed. The change in the work of separation is the guest's energy on the faces less that in its lowest form at the boundary (Rice and Wang's measure), so a positive one strengthens it and a negative one embrittles it. This is ideal brittle parting, with no plasticity, and it matters only as far as the guest gathers there. r²SCAN relaxed 3 of the potential's forms on the faces.", "lab_check": "Too few measurements could be compared to pass or fail our changes to cohesion in conducting compounds. r²SCAN had the right sign for 0 of 2 guests that mechanical tests find to strengthen NiAl's boundaries, or for 2 of 2 with the guest left where the cut finds it. No other compound was checked.", "with_the_guest_in_its_lowest_form_on_or_just_under_either_face": {"form": "0.9 Å beneath the outermost plane of a face that ends in Ni and Si, though open to the vacuum, with one Si site left empty 2.1 Å away", "r²SCAN": {"site_without_the_guest": {"neighbours": "2 Ni at a mean 2.37 Å and 3 Si at a mean 2.57 Å"}, "guest_off_that_site_A": 2.11, "guest_to_neighbours_A": {"Si": [2.49, 2.51, 2.54, 2.58, 2.63, 2.63], "Ni": [2.7, 2.76, 2.79, 2.81, 2.85]}, "largest_move_of_the_host_A": 0.39, "guest_Bader_charge_e": 1.07, "change_in_work_function_eV": -0.32, "segregation_energy_eV": 0.02}, "change_in_work_of_separation_eV_per_guest": {"r²SCAN": 1.6, "PBEsol": 1.4, "RPBE": 1.22}, "at_this_coverage": {"r²SCAN": {"J_m2": 0.36, "percent_of_the_clean_work": 16.5}}, "agreement": "The methods agree on the sign. In r²SCAN, PBEsol and RPBE it raises the work of separation of the boundary. They span 0.38 eV, or 24% of the largest."}, "with_the_guest_left_where_that_cut_finds_it": {"form": "in place of Si, 0.5 Å beneath the outermost plane of a face that ends in Ni and Si, though open to the vacuum", "r²SCAN": {"site_without_the_guest": {"neighbours": "3 Ni at a mean 2.43 Å and 5 Si at a mean 2.69 Å"}, "guest_to_neighbours_A": {"Ni": [2.49, 2.53, 2.53], "Si": [2.65, 2.65, 2.76, 2.76, 2.84]}, "largest_move_of_the_host_A": 0.13, "guest_Bader_charge_e": 1.24, "change_in_work_function_eV": -0.22, "segregation_energy_eV": 0.73}, "change_in_work_of_separation_eV_per_guest": {"r²SCAN": 2.31, "PBEsol": 2.29, "RPBE": 2.09}, "at_this_coverage": {"r²SCAN": {"J_m2": 0.51, "percent_of_the_clean_work": 23.9}}, "agreement": "The methods agree on the sign. In r²SCAN, PBEsol and RPBE it raises the work of this parting, which isn't the easiest. They span 0.22 eV, or 10% of the largest."}}, "structure": {"about": "The lowest form at the boundary, relaxed in r²SCAN, in Å, from the guest outwards. The boundary is normal to z.", "cell": [[5.713, -6.316, 0.0], [5.713, 6.316, 0.0], [0.0, 0.0, 23.364]], "atoms": "Ta 0.00 0.00 0.00; Si -1.56 1.92 0.00; Ni -0.04 -2.52 0.00; Ni 1.63 0.60 1.97; Ni 1.63 0.60 -1.97; Si 2.14 1.60 0.00; Si 1.78 -1.64 1.30; Si 1.78 -1.64 -1.30; Si -1.93 -1.66 1.29; Si -1.93 -1.66 -1.29; Ni -2.10 0.62 1.86; Ni -2.10 0.63 -1.86; Si -0.24 1.14 3.02; Si -0.24 1.14 -3.02; Si -3.42 0.09 0.00; Si 1.73 2.94 2.08; Si 1.73 2.94 -2.08; Si -0.18 -3.47 2.11; Si -0.17 -3.47 -2.12; Si 4.09 0.16 0.00; Si -2.11 3.00 2.11; Si -2.11 3.00 -2.12; Si 1.71 -0.57 3.88; Si 1.71 -0.57 -3.88; Ni 3.72 -2.16 0.00; Si -2.11 -0.54 3.83; Si -2.11 -0.54 -3.83; Ni 1.89 4.07 0.00; Ni 1.71 -2.84 3.34; Ni 1.71 -2.84 -3.34; Ni -0.20 3.46 3.34; Ni -0.19 3.46 -3.35; Ni -2.09 -2.80 3.31; Ni -2.09 -2.80 -3.32; Si 0.38 -4.81 0.00; Si -0.06 4.65 1.31; Si -0.06 4.65 -1.31; Si 3.57 1.14 3.05; Si 3.57 1.14 -3.05; Si -0.19 -2.29 4.56; Si -0.19 -2.29 -4.56; Ni -0.21 -0.03 5.11; Ni -0.21 -0.03 -5.11; Si -4.02 1.11 3.01; Si -4.02 1.11 -3.01; Si -0.19 2.27 5.35; Si -0.19 2.27 -5.35; Ni -0.27 -5.77 1.96; Ni -0.27 -5.77 -1.96; Si 3.61 -2.28 4.57; Si 3.61 -2.28 -4.58; Ni 3.60 -0.02 5.15; Ni 3.61 -0.02 -5.15; Si 1.72 4.03 4.55; Si 1.72 4.04 -4.55; Ni -4.01 -0.03 5.11; Ni -4.01 -0.02 -5.12; Si 1.69 0.54 6.32; Si 1.69 0.54 -6.32; Si -2.11 0.54 6.31; Si -2.11 0.54 -6.32; Si 3.63 2.29 5.33; Si 3.63 2.29 -5.33; Si 1.72 -4.04 5.34; Si 1.72 -4.04 -5.34; Si -0.21 5.72 3.88; Si -0.21 5.73 -3.88; Si -0.20 -1.21 7.09; Si -0.20 -1.21 -7.10; Ni 1.72 2.86 6.52; Ni 1.72 2.86 -6.53; Ni -0.19 -3.47 6.53; Ni -0.19 -3.47 -6.53; Ni -2.09 2.85 6.53; Ni -2.09 2.85 -6.54; Si 3.61 -1.21 7.11; Si 3.61 -1.21 -7.12; Si -4.01 -1.21 7.09; Si -4.01 -1.21 -7.10; Si -0.19 3.38 7.81; Si 1.71 -2.93 7.81; Ni 1.69 -0.66 8.32; Si -0.19 3.38 -7.82; Ni 1.69 -0.66 -8.33; Si 1.71 -2.93 -7.82; Si -0.20 -5.78 6.32; Si -0.20 -5.78 -6.32; Si -2.09 -2.93 7.81; Ni -2.11 -0.66 8.32; Si -2.09 -2.93 -7.82; Ni -2.11 -0.66 -8.32; Si 1.74 1.69 8.61; Si 1.74 1.70 -8.61; Si -2.06 1.69 8.61; Si -2.06 1.69 -8.62; Si -0.23 -0.12 9.59; Si -0.23 -0.12 -9.59; Si -0.16 -4.62 8.61; Si -0.16 -4.62 -8.62; Ni -0.13 2.22 9.74; Ni -0.13 2.22 -9.74; Ni -0.20 5.65 8.32; Ni -0.20 5.65 -8.33; Si 3.58 -0.12 9.59; Si 3.58 -0.12 -9.59; Si -4.04 -0.12 9.59; Si -4.03 -0.12 -9.59; Si 1.58 -1.83 10.35; Si 1.58 -1.83 -10.35; Ni 3.68 2.22 9.74; Ni 3.68 2.22 -9.74; Ni 1.77 -4.10 9.74; Ni 1.77 -4.10 -9.74; Si -2.23 -1.83 10.35; Si -2.23 -1.83 -10.35; Si -0.32 4.48 10.35; Si -0.32 4.48 -10.35; Ni -0.35 -1.25 11.68; Si -0.80 1.21 11.68; Si 1.14 2.71 11.68; Si 3.01 1.21 11.68; Ni 3.46 -1.25 11.68; Si -0.77 -3.61 11.68; Si -2.67 2.71 11.68; Ni -4.16 -1.25 11.68; Si -4.61 1.21 11.68"}, "run_times": ["relaxations with the learned potential PET-MAD, which propose the guest's sites, 3 runs (96 to 126 atoms): 49 to 154 s each on 16 vCPUs (Intel Xeon).", "r²SCAN relaxation, 18 runs (96 to 126 atoms): 52 to 1,500 s each on 8 vCPUs (AMD EPYC, AMD EPYC 9755, Intel Xeon 6975P-C, Intel Xeon Platinum 8375C).", "r²SCAN single point, with a search for lower electronic states, in the DFT code, 2 runs (96 atoms): 416 to 520 s each on 8 vCPUs (AMD EPYC, AMD EPYC 9755).", "PBEsol stresses of the perfect crystal, for its lattice, in the DFT code (3 atoms): 6 s on 16 vCPUs (AMD EPYC).", "PBEsol single point, with a search for lower electronic states, in the DFT code, 4 runs (96 to 126 atoms): 155 to 369 s each on 8 vCPUs (AMD EPYC, AMD EPYC 9755).", "RPBE stresses of the perfect crystal, for its lattice, in the DFT code (3 atoms): 6 s on 16 vCPUs (AMD EPYC).", "RPBE single point, with a search for lower electronic states, in the DFT code, 4 runs (96 to 126 atoms): 210 to 370 s each on 8 vCPUs (AMD EPYC, AMD EPYC 9755, Intel Xeon).", "r²SCAN single point, with a search for lower electronic states, in the DFT code (126 atoms): 53 s on one H200.", "r²SCAN single point, with a search for lower electronic states, in the DFT code, 4 runs (126 atoms): 321 to 782 s each on 16 vCPUs (AMD EPYC, Intel Xeon 6975P-C, Intel Xeon Platinum 8488C).", "r²SCAN single point, with a search for lower electronic states, in the DFT code, 3 runs (126 atoms): 47 to 53 s each on one H100.", "PBEsol single point, with a search for lower electronic states, in the DFT code, 3 runs (126 atoms): 22 to 27 s each on one H100.", "RPBE single point, with a search for lower electronic states, in the DFT code, 3 runs (126 atoms): 22 to 26 s each on one H100."]}